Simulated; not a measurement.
{"formula": "Y4Pd12In", "space_group": "Im-3m", "property": "orbital make-up of the electronic states", "method": {"name": "r²SCAN, with Löwdin's projections of the states", "program": "our DFT code", "known_error": "In our tests on 61 crystals, our DFT code and VASP agreed within 0.05 eV on a centre and 1 point on a share nine times in ten, but another choice of orbitals often changes a share by 10 to 60% of itself, and typically moves a centre by 0.1 eV, or by 0.3 for an early metal's d and 0.7 for a metal's p."}, "notes": ["Our DFT code projects the states on free atoms' orbitals, made orthogonal by Löwdin's method, and our own script averages over energy, so counts and shares are approximate.", "A shell's centre is the mean energy of the middle 80% of its filled states, over all its element's atoms, and its marks are the means around their 10% and 90% points. Its count includes its share of the bonds, so a formally empty shell has one too.", "Energies are from the Fermi level, and states are counted down to −12 eV, or −17 for Y 4d, In 5s and In 5p. A shell may have gaps between its marks, so its centre is a mean and needn't be a level. Weight in a distant band can pull a mark far out, and the centre too.", "Densities of states are of both spins, and are converged to about 5%, except beside narrow peaks and in dips. Those at the Fermi level are averaged over about 0.1 eV, so beside a steep edge they take in its tail.", "The rest of the states lies in shells that aren't named, such as most elements' outer s, or in no orbital, as between the atoms. Most metals' empty p shells aren't projected on, so their neighbours' counts and shares take in part of that weight.", "The d shell of Y is wide enough to take in part of the neighbours' states, so its weight in the filled states and at the Fermi level can be too high.", "These states are calculated without spin–orbit coupling, which would split In 5p."], "structure": {"cell": {"a": 8.494}, "sites": [["Y", "8c", 0.25, 0.25, 0.25], ["Pd", "12d", 0.25, 0, 0.5], ["Pd", "12e", 0.3008, 0, 0], ["In", "2a", 0, 0, 0]], "relaxed_in": "r²SCAN", "starting_structure": "a calculated one from the Alexandria database"}, "values": {"filled_shells": {"Y 4d": {"electrons_per_atom": 1.8, "centre_eV": -3.05, "lower_mark_eV": -4.9, "upper_mark_eV": -0.8}, "Pd 4d": {"electrons_per_atom": 9.3, "centre_eV": -3.16, "lower_mark_eV": -4.7, "upper_mark_eV": -1.6}, "In 5s": {"electrons_per_atom": 1.1, "centre_eV": -6.64, "lower_mark_eV": -7.6, "upper_mark_eV": -2.1}, "In 5p": {"electrons_per_atom": 2.2, "centre_eV": -3.3, "lower_mark_eV": -5.2, "upper_mark_eV": -0.8}}, "states_at_the_fermi_level_per_eV_per_atom": 0.17, "mean_states_per_eV_per_atom_in_ranges_from_the_fermi_level": {"−1.5 to 0 eV": 0.53, "−0.3 to 0 eV": 0.17, "0 to 0.3 eV": 0.2, "0 to 1.5 eV": 0.51}, "shares_at_the_fermi_level_percent": {"Pd 4d": 29, "Y 4d": 19, "In 5p": 16, "In 5s": 1, "the rest": 34}, "states_at_the_fermi_level_per_eV_per_atom_of_its_element": {"Y 4d": 0.14, "Pd 4d": 0.072, "In 5s": 0.043, "In 5p": 0.47}}, "ground_state": {"method": "r²SCAN", "program": "our DFT code", "energy_above_hull_meV_per_atom": 23, "magnetic_order": "none"}, "notes_on_the_results": {"notes": ["Within 1.5 eV of the Fermi level the density of states, per eV and atom and averaged over about 0.1 eV, is highest (1.21) at −1.25 eV. Within 1.5 eV of the Fermi level it is lowest (0.13) at −0.40 eV."]}, "run_times": {"this_property": ["Our DFT code, r²SCAN single point with density of states (17 atoms, 6×6×6 k-mesh, 11×11×11 k-mesh for the density of states): 27 s on 16 vCPUs (Intel Xeon)."]}}